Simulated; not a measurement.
{"formula": "ScTiRuRh", "space_group": "P4mm", "property": "Mössbauer parameters", "of": {"nucleus": "99Ru"}, "method": {"name": "r²SCAN", "program": "dft", "known_error": "In our tests its isomer shifts missed 11 measured ones by 0.06 mm/s on average, of a range of 1.9."}, "notes": ["The parameters are for atoms at rest. Velocities are for the γ ray of 89.4 keV. The coupling is eQVzz, for the excited level's tabulated quadrupole moment Q of +231 mb (Stone, IAEA, INDC(NDS)-0833, 2021).", "The isomer shift is against Ru metal, from the density at the nucleus by a straight line that is fitted to the measured shifts of 11 sites. Four of those are complex ions, which we calculated in salts of our own choice. We haven't compared this nucleus's calculated couplings with measured ones."], "values": {"sites": {"Ru": {"isomer_shift_mm_per_s": -0.01, "quadrupole_coupling_mm_per_s": 0.24, "Vzz_1e21_V_per_m2": 3.07, "asymmetry": 0, "Vzz_axis": "along c"}}}, "structure": {"cell": {"a": 3.13, "c": 6.319}, "sites": [["Sc", "1a", 0, 0, 0], ["Ti", "1a", 0, 0, 0.4909], ["Ru", "1b", 0.5, 0.5, 0.2658], ["Rh", "1b", 0.5, 0.5, 0.7353]], "relaxed_in": "r²SCAN", "starting_structure": "a calculated one from the Alexandria database"}, "ground_state": {"method": "r²SCAN", "program": "dft", "energy_above_hull_meV_per_atom": 76, "magnetic_order": "none"}, "notes_on_the_results": {"notes": ["By Löwdin's projections, Ru's d orbitals hold 7.48 electrons, and dxy + dx²−y² − (dxz + dyz)/2 − dz² is −0.04, with z along the axis of Vzz. These counts move charge from anions to cations, so they compare only between sites with like neighbours, and to about 0.03 electron. A positive imbalance makes Vzz more positive, but uneven p orbitals, which aren't counted, often outweigh it."]}, "run_times": {"this_property": ["r²SCAN single point with electric field gradients (4 atoms, 16,250 k-points): 15 s on 16 vCPUs (AMD EPYC).", "r²SCAN single point with electric field gradients (4 atoms, 6,084 k-points): 24 s on 4 vCPUs (AMD EPYC).", "r²SCAN single point (4 atoms, 3,388 k-points): 21 s on 4 vCPUs (AMD EPYC).", "Together these used 7.0 vCPU-minutes."]}}